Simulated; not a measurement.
{"formula": "Bi2Te3", "space_group": "R-3m", "property": "electric field gradients and quadrupole couplings", "method": {"name": "r²SCAN+rVV10", "program": "dft", "known_error": "In our tests on 74 crystals, 83 quadrupole couplings of various elements lay typically 10% from the measured ones, and within 25% four times in five, though small ones can be far off."}, "notes": ["The gradients are for atoms at rest. Vzz is the tensor's principal value of largest size. A coupling is the size of eQVzz/h, for the isotope's tabulated quadrupole moment Q (Stone, IAEA, INDC(NDS)-0833, 2021, and for Bi arXiv:2503.19488). A site's number counts its element's sites in the structure's order. The gradients are calculated with harder PAW data than usual, which can change the gradients at elements other than Bi by about a tenth.", "Spin–orbit coupling is left out, which can move the gradients at and beside Bi and Te. In our tests it moved some heavy elements' by next to nothing, and Bi's in Bi₂Se₃ by over half.", "The remaining notes are on the crystal's structure and ground state.", "The ground state's two gaps alone don't show whether spin–orbit coupling has inverted the bands.", "Without spin–orbit coupling, the gap in r²SCAN+rVV10 of a compound of Pb, Bi or Po can be far wider than the real one, as it is in PbTe and Bi₂Te₃.", "With spin–orbit coupling a gap in r²SCAN+rVV10 is usually too narrow, unless the bands are inverted, so it needn't be nearer the real one than the gap without."], "caution": "The crystal's structure or ground state is in some doubt; see the notes after the results.", "values": {"sites": {"Bi": {"Vzz_1e21_V_per_m2": 3.1, "asymmetry": 0.0, "Vzz_axis": "along c", "isotope": "209Bi", "quadrupole_coupling_size_MHz": 31.7, "highest_NQR_line_MHz": 5.28}, "Te1": {"Vzz_1e21_V_per_m2": 10.6, "asymmetry": 0.0}, "Te2": {"Vzz_1e21_V_per_m2": -4.44, "asymmetry": 0.0}}}, "structure": {"cell": {"a": 4.393, "c": 31.47}, "sites": [["Bi", "6c", 0, 0, 0.3982], ["Te", "3a", 0, 0, 0], ["Te", "6c", 0, 0, 0.2141]], "relaxed_in": "r²SCAN+rVV10", "starting_structure": "a measured one from the Crystallography Open Database"}, "ground_state": {"method": "r²SCAN+rVV10", "program": "dft", "energy_above_hull_meV_per_atom": 0, "magnetic_order": "none"}, "notes_on_the_results": {"notes": ["By Löwdin's projections, Bi's p orbital along the axis of Vzz holds 0.86 electrons, and the two across it 0.87 each on average. These counts move charge from anions to cations, so they compare only between sites with like neighbours, and to about 0.03 electron. So small an imbalance says little about the gradient.", "The remaining notes are on the crystal's structure and ground state.", "Learned potentials relaxed some other structures of this formula and put them higher, and DFT didn't calculate them, so one may still be lower."]}, "run_times": {"this_property": ["r²SCAN+rVV10 single point with electric field gradients (5 atoms, 338 k-points, 800 eV cutoff): 60 s on 4 vCPUs (Intel Xeon).", "r²SCAN+rVV10 single point (5 atoms, 338 k-points): 32 s on 4 vCPUs (Intel Xeon).", "Together these used 6.1 vCPU-minutes."]}}